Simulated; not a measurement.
{"formula": "FeTa2S5", "space_group": "Cmcm", "property": "electric field gradients and quadrupole couplings", "method": {"name": "r²SCAN+rVV10", "program": "dft", "known_error": "In our tests on 74 crystals, none a known magnet or with a U, 83 quadrupole couplings lay typically 10% from the measured ones, but small ones can be far off, and in four salts with nearly degenerate d orbitals Fe's Mössbauer splittings were mostly 1.6 to 3 times too large."}, "notes": ["The gradients are for atoms at rest. Vzz is the tensor's principal value of largest size. A coupling is the size of eQVzz/h, for the isotope's tabulated quadrupole moment Q (Stone, IAEA, INDC(NDS)-0833, 2021). A site's number counts its element's sites in the structure's order.", "Spin–orbit coupling is left out, which can move the gradients at and beside Ta. In our tests it moved some heavy elements' by next to nothing, and Bi's in Bi₂Se₃ by over half.", "The gradients are those of the magnetic state, whose order, uneven filling of the orbitals or slight distortion can give a site a gradient or an asymmetry that the structure's symmetry forbids. Where it makes a site's atoms differ, the largest is given. An NQR line leaves out the hyperfine field of that order, which would split it.", "The remaining notes are on the crystal's structure and ground state.", "r²SCAN+rVV10 can give a metal moments that are too large, or that the real one lacks, and can choose the wrong order."], "caution": "Some of these results are doubtful; see the notes after them.", "structure": {"cell": {"a": 3.374, "b": 12.4, "c": 15.11}, "sites": [["Fe", "4c", 0, 0.1869, 0.25], ["Ta", "8f", 0, 0.281, 0.6055], ["S", "4c", 0, 0.8106, 0.25], ["S", "8f", 0, 0.0802, 0.1328], ["S", "8f", 0, 0.3506, 0.0517]], "relaxed_in": "r²SCAN+rVV10", "starting_structure": "a guess, made by putting other elements into another crystal's structure, and relaxing or resizing it with learned potentials"}, "values": {"sites": {"Fe": {"Vzz_1e21_V_per_m2": 5.98, "asymmetry": 0.21}, "Ta": {"Vzz_1e21_V_per_m2": 6.64, "asymmetry": 0.76, "isotope": "181Ta", "quadrupole_coupling_size_MHz": 509, "highest_NQR_line_MHz": 102}, "S1": {"Vzz_1e21_V_per_m2": 2.67, "asymmetry": 0.45, "Vzz_axis": "along a", "isotope": "33S", "quadrupole_coupling_size_MHz": 4.47, "highest_NQR_line_MHz": 2.31}, "S2": {"Vzz_1e21_V_per_m2": 3.6, "asymmetry": 0.31, "Vzz_axis": "at 23° to its shortest bond (to Fe)", "isotope": "33S", "quadrupole_coupling_size_MHz": 6.04, "highest_NQR_line_MHz": 3.07}, "S3": {"Vzz_1e21_V_per_m2": -2.32, "asymmetry": 0.13, "Vzz_axis": "at 61° to its shortest bond (to Ta)", "isotope": "33S", "quadrupole_coupling_size_MHz": 3.89, "highest_NQR_line_MHz": 1.95}}}, "ground_state": {"method": "r²SCAN+rVV10", "program": "dft", "energy_above_hull_meV_per_atom": 60, "magnetic_order": "antiferromagnetic"}, "notes_on_the_results": {"notes": ["By Löwdin's projections, S1's p orbital along the axis of Vzz holds 1.46 electrons, and the two across it 1.52 each on average; S2's p orbital along the axis of Vzz holds 1.44 electrons, and the two across it 1.51 each on average; S3's p orbital along the axis of Vzz holds 1.57 electrons, and the two across it 1.48 each on average. These counts move charge from anions to cations, so they compare only between sites with like neighbours, and to about 0.03 electron. In our tests an imbalance of under 0.2 electron followed the gradient poorly.", "At Fe and Ta, a coarser mesh of k-points may change the gradient by up to a quarter, or by 0.04 × 10²¹ V/m² where it is small.", "The remaining notes are on the crystal's structure and ground state.", "The ground state's bands, in r²SCAN+rVV10, touch or overlap only slightly, and that functional can close a real gap."]}, "run_times": {"this_property": ["r²SCAN+rVV10 single point with electric field gradients, 2 runs (32 atoms, spin-polarised): 77 s (96 k-points) and 1.7 min (160 k-points) on 16 vCPUs (AMD EPYC).", "r²SCAN+rVV10 single point (32 atoms, 168 k-points, spin-polarised): 2.5 min on 16 vCPUs (AMD EPYC).", "Together these used 87 vCPU-minutes."]}}